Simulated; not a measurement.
{"formula": "Cr2SiO4", "space_group": "Fddd", "property": "lattice thermal conductivity", "of": {"temperature_K": 600}, "method": {"name": "the phonons' Boltzmann equation with three-phonon, four-phonon and isotope scattering but none by spins, and wave-like tunnelling between branches, on forces from r²SCAN+U", "program": "The DFT code, phono3py 4.13 and FourPhonon 1.3, with our own scripts for the force constants", "known_error": "In our test of r²SCAN near 300 K on 44 crystals that are bonded in three dimensions, it lay typically 13% above single crystals' measured values and 50% above polycrystals', and one in ten was off by a factor of 2. None of those was a metal or a magnet, or held hydrogen."}, "notes": ["The conductivity is a mean over directions, for the perfect lattice as it is at 0 K, whether or not that survives to this temperature.", "The force constants were fitted to the forces in 100 randomly displaced supercells, with Born charges found by perturbation theory with PBEsol+U, on the crystal as relaxed in that, with a U of 2.8 eV on Cr.", "The forces are those of the antiferromagnetic state that was calculated, at 0 K. Heat that the spins carry is left out, and so is their scattering of phonons. That scattering would lower the lattice's part, above all where the spins are disordered. In our test at 300 K, MnF₂, MnO and MnTe, and NiO and Fe₂O₃ with a U, came out at 0.7 to 1.4 times their measured conductivities, but Cr₂O₃ at 3.4 times.", "The strongest bonds set the cubic forces' share, which says little of a loosely held atom.", "The carriers' medians are weighted by the heat that each mode carries, and that of the free path needn't be the product of the other two. These medians follow whichever modes still carry the heat, so more scattering can raise them.", "The carriers' speed along a direction is only its part that way, and the figures that name no direction are of the mean.", "Branches are counted from the lowest at each wavevector.", "The phonons' mesh has 700 wavevectors, and a listed mode's share of the heat is that of all its equivalent wavevectors together. The modes nearest Γ also stand for the longer waves that the mesh misses, so their shares, and those of the lowest frequencies, depend on the mesh. The four-phonon rates are sampled at random, so the lifetime and share of a mode that is scattered mostly that way can be far off.", "Tunnelling between branches is in the conductivity, and is left out of the shares of the heat and of the medians.", "The grains' walls are taken to scatter every phonon. The values by axis within one grain have the bulk crystal's tunnelling.", "The heat capacity and the diffusivity too are the vibrations' alone.", "Wavevectors q are in the reciprocal axes of the conventional cell.", "The remaining notes are on the crystal's structure and ground state.", "In our tests on oxides, the gap in r²SCAN with a U missed measured ones by 0.5 eV on average, and was about as often too wide as too narrow.", "r²SCAN+U can choose the wrong magnetic order, or give one to a crystal that really has none."], "caution": "The crystal's structure or ground state is in some doubt; see the notes after the results.", "values": {"conductivity_W_per_m_K": 6.4, "conductivity_by_axis_W_per_m_K": {"a": 6.6, "b": 3.1, "c": 9.5}, "isotopically_pure_conductivity_W_per_m_K": 6.4, "conductivity_in_100_nm_grains_W_per_m_K": 5.0, "conductivity_by_axis_within_one_100_nm_grain_W_per_m_K": {"a": 5.3, "b": 2.3, "c": 7.3}, "frequency_below_which_heat_is_carried_in_100_nm_grains_cm-1": {"50%": 109, "90%": 252}, "percent_of_heat_by_the_lowest_three_branches_in_100_nm_grains": 44, "lattice_thermal_diffusivity_mm2_per_s": 1.9, "isochoric_heat_capacity_MJ_per_m3_K": 3.37, "heat_carriers": {"median_free_path_nm": 17, "median_speed_km_per_s": 3.5, "median_lifetime_ps": 4.2, "percent_of_heat_capacity_that_carries_half_the_heat": 1.0}, "heat_carriers_along_the_best_direction": {"median_speed_km_per_s": 3.2, "median_lifetime_ps": 3.9, "percent_of_heat_capacity_that_carries_half_the_heat": 0.75}, "heat_carriers_along_the_worst_direction": {"median_speed_km_per_s": 2.2, "median_lifetime_ps": 5.9, "percent_of_heat_capacity_that_carries_half_the_heat": 0.39}, "frequency_below_which_heat_is_carried_cm-1": {"50%": 91, "90%": 224}, "percent_of_heat_by_frequency_cm-1": {"0 to 50": 20, "50 to 100": 37, "100 to 150": 18, "150 to 200": 11, "200 to 250": 7, "250 to 300": 2, "300 to 350": 2, "over 350": 4}, "percent_of_heat_by_branch": {"1": 20, "2": 22, "3": 9, "4": 19, "5": 4, "6": 1, "7 to 42": 25}, "modes_that_carry_the_most_heat": [{"branch": 4, "at": "q = (0, 1/5, 1/5)", "equivalent_wavevectors": 4, "frequency_cm-1": 63, "speed_km_per_s": 8.8, "lifetime_ps": 14, "percent_of_heat": 4.4}, {"branch": 1, "at": "q = (0, 1/5, 0)", "equivalent_wavevectors": 2, "frequency_cm-1": 20, "speed_km_per_s": 2.8, "lifetime_ps": 120, "percent_of_heat": 2.2}, {"branch": 1, "at": "q = (0, 0, 1/5)", "equivalent_wavevectors": 2, "frequency_cm-1": 17, "speed_km_per_s": 2.9, "lifetime_ps": 130, "percent_of_heat": 2.0}, {"branch": 2, "at": "q = (1/7, 1/5, 1/5)", "equivalent_wavevectors": 8, "frequency_cm-1": 54, "speed_km_per_s": 4.5, "lifetime_ps": 12, "percent_of_heat": 1.9}, {"branch": 4, "at": "q = (1/7, 1/5, 0)", "equivalent_wavevectors": 4, "frequency_cm-1": 78, "speed_km_per_s": 7.7, "lifetime_ps": 6.7, "percent_of_heat": 1.8}, {"branch": 2, "at": "q = (0, 1/5, 1/5)", "equivalent_wavevectors": 4, "frequency_cm-1": 38, "speed_km_per_s": 4.2, "lifetime_ps": 26, "percent_of_heat": 1.8}, {"branch": 2, "at": "q = (1/7, 0, 1/5)", "equivalent_wavevectors": 4, "frequency_cm-1": 50, "speed_km_per_s": 4.7, "lifetime_ps": 16, "percent_of_heat": 1.7}, {"branch": 3, "at": "q = (0, 0, 1/5)", "equivalent_wavevectors": 2, "frequency_cm-1": 58, "speed_km_per_s": 9.6, "lifetime_ps": 9.5, "percent_of_heat": 1.6}], "heat_capacity_weighted_anharmonic_linewidth_percent_of_frequency": 3.2, "cubic_forces_at_classical_thermal_displacements_percent_of_harmonic": 21, "four_phonon_percent_of_heat_carrying_phonons_scattering": 21, "tunnelling_percent_of_conductivity": 11}, "structure": {"origin_choice": 2, "cell": {"a": 5.686, "b": 9.687, "c": 11.179}, "sites": [["Cr", "16f", 0.125, 0.4827, 0.125], ["Si", "8a", 0.125, 0.125, 0.125], ["O", "32h", 0.0434, 0.2706, 0.4509]], "relaxed_in": "r²SCAN+U (U = 1 eV on Cr)", "starting_structure": "a measured one from the Crystallography Open Database"}, "ground_state": {"method": "r²SCAN+U", "program": "dft", "energy_above_hull_meV_per_atom": 90, "magnetic_order": "antiferromagnetic"}, "notes_on_the_results": {"notes": ["The conductivity would be 27% higher without four-phonon scattering, and 1% higher in the relaxation-time approximation.", "Our own correction for the longest sound waves, which phono3py's mesh samples poorly, gives 10% of the conductivity.", "Tunnelling isn't calculated again for the mean values without four-phonon scattering, with one isotope of each element and in grains, but is held at 0.70 W/(m K).", "By the fitted force constants, the lowest optical mode at Γ is 35 cm⁻¹, with 56% of its kinetic energy on O and 44% on Cr; and the lowest mode of the waves that double the cell, at the zone-boundary point q = (0, 1, 0), is 81 cm⁻¹, with 50% of its kinetic energy on Cr, 37% on O and 13% on Si. Under 40 cm⁻¹ the fit can be off by tens of cm⁻¹, and can hide a weak instability.", "A separate calculation of its harmonic spectrum, by frozen waves, found no imaginary mode at its own wavevectors.", "The remaining notes are on the crystal's structure and ground state.", "The lowest calculated mixture of competing phases rests on the fitted energy of Cr, with which that metal's compounds are usually off by 0.1 eV for each of its atoms, and seldom by over 0.3. Alloys and other metal-rich compounds of Cr are left out in r²SCAN+U, and one of them might lower the mixture."]}, "run_times": {"this_property": ["Drawing of randomly displaced supercells: 2 s on 4 vCPUs (AMD EPYC).", "r²SCAN+U single point, 100 runs (spin-polarised): from 13 s (56 atoms, 6 k-points) to 45 s (70 atoms, 2×2×2 k-mesh) on 16 vCPUs (AMD EPYC), summing to 41 min.", "r²SCAN+U single point, 4 runs (42 atoms, 6 k-points, spin-polarised): 22 to 31 s each on 4 vCPUs (AMD EPYC), summing to 1.8 min.", "PBEsol+U single point, 5 runs (14 atoms, spin-polarised): from 9 s (32 k-points, light settings) to 26 s (240 k-points) on 4 vCPUs (AMD EPYC), summing to 67 s.", "PBEsol+U search for the lowest filling of the orbitals, 2 runs (14 atoms, 3×3×3 k-mesh, spin-polarised, light settings): 7 to 20 s each on 4 vCPUs (AMD EPYC).", "PBEsol+U relaxation (14 atoms, 63 k-points, spin-polarised, 5 steps): 22 s on 4 vCPUs (AMD EPYC).", "PBEsol+U single point with band energies (14 atoms, 240 k-points, bands at 71 k-points, spin-polarised): 18 s on 16 vCPUs (AMD EPYC).", "PBEsol+U single point with band energies (14 atoms, 240 k-points, bands at 4 k-points, spin-polarised): 25 s on 4 vCPUs (AMD EPYC).", "PBEsol+U DFPT permittivity and Born charges with their ground state (14 atoms, 5×5×5 k-mesh, 6×6×6 k-mesh for the field's response in a reduced basis, 800-point k-mesh for the sum of the electric susceptibility, spin-polarised): 3.0 min on 16 vCPUs (AMD EPYC).", "phono3py and FourPhonon, phonon Boltzmann transport with three-phonon scattering and randomly sampled four-phonon processes, after a fit of force constants to given forces (14 atoms, 700 three-phonon q-points): 4.2 min on 16 vCPUs (Intel Xeon).", "Together these used 13 vCPU-hours."]}}